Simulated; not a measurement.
{"formula": "La3Ru2Zn9", "space_group": "Immm", "property": "orbital make-up of the electronic states", "method": {"name": "r²SCAN, with Löwdin's projections of the states", "program": "our DFT code", "known_error": "In our tests on 61 crystals, our DFT code and VASP agreed within 0.05 eV on a centre and 1 point on a share nine times in ten, but another choice of orbitals often changes a share by 10 to 60% of itself, and typically moves a centre by 0.1 eV, or by 0.3 for an early metal's d and 0.7 for a metal's p."}, "notes": ["Our DFT code projects the states on free atoms' orbitals, made orthogonal by Löwdin's method, and our own script averages over energy, so counts and shares are approximate.", "A shell's centre is the mean energy of the middle 80% of its filled states, over all its element's atoms, and its marks are the means around their 10% and 90% points. Its count includes its share of the bonds, so a formally empty shell has one too.", "In our tests against measurement (in arXiv:1505.05245 and arXiv:2007.11150), r²SCAN put the d states of Zn and Cd 1.6 to 3.2 eV too high.", "Energies are from the Fermi level, and states are counted down to −12 eV, or −17 for La 5d and Zn 3d. A shell may have gaps between its marks, so its centre is a mean and needn't be a level. Weight in a distant band can pull a mark far out, and the centre too.", "Densities of states are of both spins, and are converged to about 5%, except beside narrow peaks and in dips. Those at the Fermi level are averaged over about 0.1 eV, so beside a steep edge they take in its tail.", "The rest of the states lies in shells that aren't named, such as most elements' outer s, or in no orbital, as between the atoms. Most metals' empty p shells aren't projected on, so their neighbours' counts and shares take in part of that weight.", "The d shell of La is wide enough to take in part of the neighbours' states, so its weight in the filled states and at the Fermi level can be too high.", "The f shell of La is empty in the free atom, so its count is mixed in from other states, and its weight in the filled states and at the Fermi level depends much on the projection."], "structure": {"cell": {"a": 4.44, "b": 9.652, "c": 12.299}, "sites": [["La", "2a", 0, 0, 0], ["La", "4i", 0, 0, 0.3027], ["Ru", "4h", 0, 0.1634, 0.5], ["Zn", "2d", 0.5, 0, 0.5], ["Zn", "8l", 0, 0.2828, 0.1163], ["Zn", "8l", 0, 0.3465, 0.3453]], "relaxed_in": "r²SCAN", "starting_structure": "a calculated one from the Alexandria database"}, "values": {"filled_shells": {"La 5d": {"electrons_per_atom": 2.9, "centre_eV": -2.32, "lower_mark_eV": -6.0, "upper_mark_eV": -0.3}, "La 4f": {"electrons_per_atom": 0.2, "centre_eV": -1.45, "lower_mark_eV": -4.7, "upper_mark_eV": -0.2}, "Ru 4d": {"electrons_per_atom": 7.8, "centre_eV": -1.95, "lower_mark_eV": -4.2, "upper_mark_eV": -0.7}, "Zn 3d": {"electrons_per_atom": 10.0, "centre_eV": -7.41, "lower_mark_eV": -7.8, "upper_mark_eV": -7.0}}, "states_at_the_fermi_level_per_eV_per_atom": 0.61, "mean_states_per_eV_per_atom_in_ranges_from_the_fermi_level": {"−1.5 to 0 eV": 0.66, "−0.3 to 0 eV": 0.56, "0 to 0.3 eV": 0.6, "0 to 1.5 eV": 0.56}, "shares_at_the_fermi_level_percent": {"La 5d": 38, "Ru 4d": 21, "La 4f": 4, "Zn 3d": 2, "the rest": 35}, "states_at_the_fermi_level_per_eV_per_atom_of_its_element": {"La 5d": 1.08, "La 4f": 0.12, "Ru 4d": 0.91, "Zn 3d": 0.015}}, "ground_state": {"method": "r²SCAN", "program": "our DFT code", "energy_above_hull_meV_per_atom": 52, "magnetic_order": "none"}, "notes_on_the_results": {"notes": ["Within 1.5 eV of the Fermi level the density of states, per eV and atom and averaged over about 0.1 eV, is highest (0.94) at −1.25 eV. It stays above half of that from −2.28 to +0.83 eV, which reaches beyond those 1.5 eV. Within 1.5 eV of the Fermi level it is lowest (0.33) at +1.30 eV."]}, "run_times": {"this_property": ["Our DFT code, r²SCAN single point with density of states (14 atoms, 9×9×9 k-mesh, 16×16×16 k-mesh for the density of states): 1.8 min on 16 vCPUs (AMD EPYC)."]}}